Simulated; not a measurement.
{"formula": "BaMg10Au2", "space_group": "Fmmm", "property": "electric field gradients and quadrupole couplings", "method": {"name": "r²SCAN", "program": "dft", "known_error": "These runs use's own PAW data, which differ from the ground state's."}, "notes": ["The gradients are for atoms at rest. Vzz is the tensor's principal value of largest size. A coupling is the size of eQVzz/h, for the isotope's tabulated quadrupole moment Q (Stone, IAEA, INDC(NDS)-0833, 2021). A site's number counts its element's sites in the structure's order.", "Spin–orbit coupling is left out, which can move the gradients at and beside Au. In our tests it moved some heavy elements' by next to nothing, and Bi's in Bi₂Se₃ by over half."], "caution": "Some of these results are doubtful; see the notes after them.", "values": {"sites": {"Ba": {"Vzz_1e21_V_per_m2": 3.02, "asymmetry": 0.25, "isotope": "137Ba", "quadrupole_coupling_size_MHz": 17.2, "highest_NQR_line_MHz": 8.71}, "Mg1": {"Vzz_1e21_V_per_m2": -0.32, "asymmetry": 0.6, "isotope": "25Mg", "quadrupole_coupling_size_MHz": 1.55, "highest_NQR_line_MHz": 0.437}, "Mg2": {"Vzz_1e21_V_per_m2": 1.0, "asymmetry": 0.92, "isotope": "25Mg", "quadrupole_coupling_size_MHz": 4.83, "highest_NQR_line_MHz": 1.29}, "Mg3": {"Vzz_1e21_V_per_m2": -0.53, "asymmetry": 0.64, "isotope": "25Mg", "quadrupole_coupling_size_MHz": 2.56, "highest_NQR_line_MHz": 0.718}, "Au": {"Vzz_1e21_V_per_m2": -7.97, "asymmetry": 0.37, "Vzz_axis": "towards a neighbouring Au", "isotope": "197Au", "quadrupole_coupling_size_MHz": 105, "highest_NQR_line_MHz": 53.9}}}, "structure": {"cell": {"a": 5.785, "b": 14.207, "c": 14.76}, "sites": [["Ba", "4a", 0, 0, 0], ["Mg", "8e", 0.25, 0.25, 0], ["Mg", "16m", 0, 0.1064, 0.3805], ["Mg", "16m", 0, 0.1669, 0.1825], ["Au", "8d", 0.25, 0, 0.25]], "relaxed_in": "r²SCAN", "starting_structure": "a calculated one from the Alexandria database"}, "ground_state": {"method": "r²SCAN", "program": "dft", "energy_above_hull_meV_per_atom": 79, "magnetic_order": "none"}, "notes_on_the_results": {"notes": ["By Löwdin's projections in the DFT code, Au's d orbitals hold 9.80 electrons, and dxy + dx²−y² − (dxz + dyz)/2 − dz² is +0.02, with z along the axis of Vzz. These counts move charge from anions to cations, so they compare only between sites with like neighbours, and to about 0.03 electron. A positive imbalance makes Vzz more positive, but uneven p orbitals, which aren't counted, often outweigh it.", "The gradient at Au is less sure than the known error says. Those of linear gold(I) were 11 to 38% too small, and those of square-planar gold(III) up to 1.9 mm/s off, most of all where the measured one is near zero.", "At Ba, Mg1, Mg2 and Mg3, a coarser mesh of k-points may change the gradient by up to a quarter, or by 0.04 × 10²¹ V/m² where it is small.", "Where the asymmetry is near 1, Vzz's sign and axis say little."]}, "run_times": {"this_property": ["r²SCAN single point with electric field gradients (13 atoms, 768 k-points): 2.0 min on 4 vCPUs (Intel Xeon).", "r²SCAN single point with electric field gradients on a coarser k-mesh as a check (13 atoms, 320 k-points): 63 s on 4 vCPUs (Intel Xeon).", "r²SCAN single point (13 atoms, 320 k-points): 10 s on 16 vCPUs (AMD EPYC).", "Together these used 15 vCPU-minutes."]}}